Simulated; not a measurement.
{"formula": "ScCrTaO6", "space_group": "P4_2nm", "property": "relaxed structure and formation energy", "method": {"name": "r²SCAN+U (U = 1 eV on Cr)", "program": "dft", "known_error": "On oxides and halides with a U in our tests, it missed measured formation enthalpies by 0.03 eV per atom and volumes by 1% on average. Its competing phases and elements may have used any of our builds. Put on one zero, their energies agreed within 0.13 meV per atom in nine of ten, but about one magnetic run in fifty ended in another state."}, "notes": ["A learned potential took the relaxation's first steps, and DFT finished it. No distortion of lower symmetry was looked for, except any that an order of spins or orbitals brings, so the crystal may be unstable against one.", "The values with spin–orbit coupling rest on a further run, with no atom moved and the spins started along c. All the others leave it out.", "The hull is built from a list of measured and predicted phases of these elements, in the same method. Most of those were relaxed by a learned potential and then loosely by DFT, which in a few left the potential's cell as it was.", "The energies of the metals with a U, and of O₂, F₂ and Cl₂, each have a shift that is fitted to measured formation enthalpies.", "A label such as O1 counts that element's sites, in the structure's order.", "Our list of phases has no other structure of this formula, so none was compared.", "r²SCAN+U can choose the wrong magnetic order, or give one to a crystal that really has none."], "caution": "Some of these results are doubtful; see the notes after them.", "structure": {"cell": {"a": 4.648, "c": 9.184}, "sites": [["Sc", "2a", 0, 0, 0], ["Cr", "2a", 0, 0, 0.3294], ["Ta", "2a", 0, 0, 0.662], ["O", "4c", 0.1865, 0.1865, 0.4927], ["O", "4c", 0.2002, 0.2002, 0.1752], ["O", "4c", 0.2104, 0.2104, 0.8201]], "relaxed_in": "r²SCAN+U (U = 1 eV on Cr)", "before_relaxation": {"source": "a calculated one from the Alexandria database", "space_group": "P4_2nm", "cell": {"a": 4.707, "c": 9.276}, "sites": [["Sc", "2a", 0, 0, 0], ["Cr", "2a", 0, 0, 0.3294], ["Ta", "2a", 0, 0, 0.6625], ["O", "4c", 0.1867, 0.1867, 0.4933], ["O", "4c", 0.2004, 0.2004, 0.1737], ["O", "4c", 0.2084, 0.2084, 0.8196]]}}, "values": {"formation_energy_eV_per_atom": -2.995, "energy_above_hull_meV_per_atom": 84, "band_gap_eV": 0.48, "gap_is_direct": false, "least_direct_gap_eV": 0.5, "density_g_per_cm3": 6.26, "volume_Å3_per_atom": 11.02, "magnetic_order": "ferromagnetic", "kind_of_order_is_decided_in_this_method": true, "net_moment_μB_per_formula_unit": 2.0, "formation_energy_with_spin_orbit_eV_per_atom": -2.993, "band_gap_with_spin_orbit_eV": 0.48, "dimensions_of_bonding": 3, "is_polar": true, "nearest_neighbours_Å": {"Cr–O": 1.91, "Ta–O": 1.97, "Sc–O": 2.06}, "neighbours": {"Sc": "6 O (2 at 2.06, 2 at 2.08 and 2 at 2.15 Å) [ScO₆ octahedron, angles 79 to 101°]", "Cr": "6 O (2 at 1.91, 2 at 1.93 and 2 at 1.94 Å) [CrO₆ octahedron, angles 79 to 98°]", "Ta": "6 O (2 at 1.97, 2 at 1.98 and 2 at 2.01 Å) [TaO₆ octahedron, angles 76 to 98°]", "O1": "1 Cr at 1.94 Å, 1 Ta at 1.98 Å and 1 Sc at 2.06 Å", "O2": "1 Cr at 1.93 Å, 1 Ta at 1.97 Å and 1 Sc at 2.08 Å", "O3": "1 Cr at 1.91 Å, 1 Ta at 2.01 Å and 1 Sc at 2.15 Å"}, "shortest_distances_of_other_pairs_Å": {"Sc–Cr": 3.03, "Cr–Ta": 3.05, "Sc–Ta": 3.1}, "lowest_mixture_of_other_formulas": [{"formula": "ScTaO4", "space_group": "P2/c", "share_of_atoms": 0.667, "formation_energy_eV_per_atom": -3.58, "structure_is_from": "the Materials Project"}, {"formula": "CrO2", "space_group": "P4_2/mnm", "share_of_atoms": 0.333, "formation_energy_eV_per_atom": -2.077, "structure_is_from": "the Materials Project"}], "energy_above_that_mixture_meV_per_atom": 84}, "notes_on_the_results": {"notes": ["Through its 6 O, Sc shares edges with 1 Cr and 1 Ta, and corners with 4 Cr and 4 Ta. Through its 6 O, Cr shares edges with 1 Sc and 1 Ta, and corners with 4 Sc and 4 Ta. Through its 6 O, Ta shares edges with 1 Sc and 1 Cr, and corners with 4 Sc and 4 Cr.", "The formation energy is relative to hcp Sc (ferromagnetic in r²SCAN, unlike the real metal; the moments lower that metal by about 40 meV per Sc atom), Cr's fitted energy, bcc Ta and O₂'s fitted energy.", "Occupations of the d shells' natural orbitals, out of 1 for each spin, with U = 1 eV on Cr: Cr, majority 0.97 × 2, 0.40, 0.39, 0.38 and minority 0.31 × 2, 0.18, 0.14, 0.11.", "The electrons with a U may settle in several states, and this is the lowest that a search found in this cell.", "The band gap is indirect, from Z to a point near k = (0.12, 0.04, 0). Both edges of the gap belong to the majority spin. The least direct gap within one spin lies at Z. Here k is in the reciprocal axes of the conventional cell.", "In our tests on oxides of tetravalent or pentavalent Cr, so narrow a gap in r²SCAN with a U was typically a quarter of HSE06's. So it may be several times too narrow, though the only one that we could set against measurement was too wide."]}, "run_times": {"relaxation_and_ground_state": ["The learned potential PET-OMat, first guess at the structure, which DFT may not use (18 atoms): 13 s on 4 vCPUs (AMD EPYC).", "r²SCAN+U single point, 15 runs (18 atoms): from 10 s (32 k-points, spin-polarised, light settings) to 44 s (75 k-points, spin-polarised) on 4 vCPUs (AMD EPYC), summing to 5.9 min.", "r²SCAN+U single point, 14 runs (spin-polarised): from 15 s (18 atoms, 128 k-points, light settings) to 2.0 min (72 atoms, 64 k-points, light settings) on 16 vCPUs (AMD EPYC), summing to 7.4 min.", "r²SCAN+U search for the lowest filling of the orbitals, 2 runs (18 atoms, 18 k-points, spin-polarised, light settings): 12 to 59 s each on 4 vCPUs (AMD EPYC).", "r²SCAN+U relaxation (18 atoms, 100 k-points, spin-polarised, 7 steps): 24 s on 16 vCPUs (AMD EPYC).", "r²SCAN+U single point with band energies, 3 runs (18 atoms, 196 k-points, spin-polarised): from 15 s (bands at 6 k-points) to 24 s (bands at 67 k-points) on 16 vCPUs (AMD EPYC), summing to 59 s.", "r²SCAN+U single point with band energies (18 atoms, 64 k-points, bands at 17 k-points, spin-polarised): 28 s on 4 vCPUs (AMD EPYC).", "r²SCAN+U+SOC single point with band energies (18 atoms, 64 k-points, bands at 17 k-points): 21 s on 16 vCPUs (AMD EPYC).", "Together these used 3.0 vCPU-hours."]}}